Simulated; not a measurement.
{"formula": "MgCo4Ge6", "space_group": "I-42m", "property": "orbital make-up of the electronic states", "method": {"name": "r²SCAN, with Löwdin's projections of the states", "program": "our DFT code", "known_error": "In our tests on 61 crystals, our DFT code and VASP agreed within 0.05 eV on a centre and 1 point on a share nine times in ten, but another choice of orbitals often changes a share by 10 to 60% of itself, and typically moves a centre by 0.1 eV, or by 0.3 for an early metal's d and 0.7 for a metal's p."}, "notes": ["Our DFT code projects the states on free atoms' orbitals, made orthogonal by Löwdin's method, and our own script averages over energy, so counts and shares are approximate.", "A shell's centre is the mean energy of the middle 80% of its filled states, over all its element's atoms, and its marks are the means around their 10% and 90% points. Its count includes its share of the bonds, so a formally empty shell has one too.", "Energies are from the Fermi level, and states are counted down to −12 eV, or −17 for Ge 4s and Ge 4p. A shell may have gaps between its marks, so its centre is a mean and needn't be a level. Weight in a distant band can pull a mark far out, and the centre too.", "Densities of states are of both spins, and are converged to about 5%, except beside narrow peaks and in dips. Those at the Fermi level are averaged over about 0.1 eV, so beside a steep edge they take in its tail.", "The rest of the states lies in shells that aren't named, such as most elements' outer s, or in no orbital, as between the atoms. Most metals' empty p shells aren't projected on, so their neighbours' counts and shares take in part of that weight."], "values": {"filled_shells": {"Co 3d": {"electrons_per_atom": 8.1, "centre_eV": -2.24, "lower_mark_eV": -4.4, "upper_mark_eV": -1.1}, "Ge 4s": {"electrons_per_atom": 1.5, "centre_eV": -9.14, "lower_mark_eV": -11.9, "upper_mark_eV": -4.2}, "Ge 4p": {"electrons_per_atom": 2.8, "centre_eV": -4.16, "lower_mark_eV": -8.8, "upper_mark_eV": -1.5}}, "states_at_the_fermi_level_per_eV_per_atom": 0.26, "mean_states_per_eV_per_atom_in_ranges_from_the_fermi_level": {"−1.5 to 0 eV": 0.56, "−0.3 to 0 eV": 0.23, "0 to 0.3 eV": 0.33, "0 to 1.5 eV": 0.46}, "shares_at_the_fermi_level_percent": {"Co 3d": 62, "Ge 4p": 29, "Ge 4s": 4, "the rest": 5}, "states_at_the_fermi_level_per_eV_per_atom_of_its_element": {"Co 3d": 0.43, "Ge 4s": 0.021, "Ge 4p": 0.14}}, "structure": {"cell": {"a": 6.102, "c": 8.602}, "sites": [["Mg", "2a", 0, 0, 0], ["Co", "8i", 0.1807, 0.1807, 0.4211], ["Ge", "4c", 0, 0.5, 0], ["Ge", "8i", 0.1662, 0.1662, 0.7055]], "relaxed_in": "r²SCAN", "starting_structure": "a calculated one from the Materials Project"}, "ground_state": {"method": "r²SCAN", "program": "our DFT code", "energy_above_hull_meV_per_atom": 0, "magnetic_order": "none"}, "notes_on_the_results": {"notes": ["Within 1.5 eV of the Fermi level the density of states, per eV and atom and averaged over about 0.1 eV, is highest (1.85) at the lower end of that range. Within 1.5 eV of the Fermi level it is lowest (0.23) at −0.10 eV."]}, "run_times": {"this_property": ["Our DFT code, r²SCAN single point with density of states (11 atoms, 8×8×8 k-mesh, 15×15×15 k-mesh for the density of states): 51 s on 16 vCPUs (AMD EPYC)."]}}